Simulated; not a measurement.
{"property": "capture of carriers at a defect's level", "host": "α-Al₂O₃", "formula": "Al2O3", "space_group": "R-3c", "defect": "Rh on a site of Al", "symbol": "Rh_Al", "level": "(-1/-2)", "series": ["Capture at the levels of Rh_Al in α-Al₂O₃", "Capture at the (-1/-2) level of Rh_Al in α-Al₂O₃, alone and with a neighbouring defect", "Capture at the (-1/-2) level of defects on a site of Al in α-Al₂O₃", "Capture at the (-1/-2) level of Rh on a cation's site, in several hosts"], "method": "Every value is calculated by DFT, and not measured, in our plane-wave PAW DFT code. Each is under its method's name: the screened hybrid HSE06; DD-r²SCAN, which is r²SCAN with a share of 1/ε∞ = 0.322 of unscreened exact exchange; the middle-range hybrid HISS; or plain r²SCAN, whose gap is too narrow. The cell has 190 sites, on r²SCAN's lattice, with one mean-value k-point and smooth cutoffs centred on 510 eV (HSE06 and HISS) and 540 eV (DD-r²SCAN and r²SCAN). Each charge's start came from a search of many sites, shapes and spins in r²SCAN and HSE06. HSE06 relaxed those starts. To find two states that a downhill path joins, one charge's structure is then given the other charge and relaxed. Each method relaxed both states at those spins, and followed each along the line through the minima, with closed shells kept unpolarised. Lower electronic states were searched for at both minima's structures, and not at the other points. The points take a looser SCF tolerance than the default, which moved a test's energy by under 0.2 meV. Where the carrier leaves its orbital on the defect, the difference of the two curves is extended as a straight line. Levels have Kumagai and Oba's correction (Phys. Rev. B 89, 195205), and count from that method's own band edges. The ions beyond the cell are added, as a second vibration that a point charge displaces, to the relaxation energies, Huang–Rhys factors, light, barriers and cross-sections. Cross-sections follow Alkauskas, Yan and Van de Walle (Phys. Rev. B 90, 075202), on each method's anharmonic curves. All take HSE06's electron–phonon coupling with the bands within 26 meV of the edge, uncorrected for the cell's charge, and a point charge's Sommerfeld factor at HSE06's harmonic mean mass. That analysis is by our own code. There is no spin–orbit coupling, dispersion term, vibrational entropy or narrowing of the gap by vibrations.", "lab_check": {"result": "This kind missed most of the marks that were set before it was compared with measurements. Only its levels passed. The figures are HSE06's, mostly for Si, Ge and GaN, and no gate oxide or silicon nitride was checked.", "levels": "Passed in HSE06 and DD-r²SCAN, and missed in the other two. 55 of 57 were found, and missed by 0.13 eV on average (10% of the gap), and by up to 0.67. DD-r²SCAN's missed by 0.13, HISS's by 0.18 and r²SCAN's by 0.28. Differences within a host missed by 0.14 eV, which is 90% of their mean size, though those over 0.2 eV had the right sign in 93% of pairs. The only three in oxides (Ga₂O₃ and ZnO) were all about 0.4 eV too shallow (34 to 71% of their depth). HSE06's gaps of GaN and AlN are 8% too narrow, and the other hybrids' 5 to 16% too wide. Oxides' gaps may be further off.", "relaxation_energies": "Missed. 20 were too large by 0.17 eV on average (53% of the measured mean), as an offset and not a factor, and the other hybrids' were larger still. In GaN about 0.07 eV of that comes from how the measured ones are defined. Changes within a host were good to 28%, and those over 0.1 eV had the right sign in 96% of pairs. Ten phonon energies were 37% too low, largely as they leave out the ions beyond the cell.", "light": "Missed. All 16 energies were too low, by 0.45 eV on average (17%; DD-r²SCAN's missed by 12% and HISS's by 11%) and by up to 1.3 in ZnO, though changes over 0.2 eV within a host all had the right sign. Ten widths in GaN were within 11% on average, but their order was unreliable.", "cross_sections": "Missed badly. 30 of 44 got a value. The 16 that release under three times their relaxation energy were off by a median factor of 10, and by up to 10⁵. The other 14 were off by a median factor of about 6,000, and by up to 10¹⁰ or more, nearly all too low, as were all 7 at attractive centres.", "barriers": "Missed. The cross-sections' own had a value for only 11, which missed by 0.02 eV on average, or as much as their size. Of the 16 classical barriers on the curves, 8 were under 0.1 eV, and the rest were 0.12 to 2.3 eV. So a high barrier or a small cross-section here doesn't show that the real capture is slow."}, "known_error": "A random sample, of 69 levels of 25 defects, was repeated in HSE06 in a cell about twice as large, at one k-point. In gaps over 2 eV the levels moved by 0.3% of the gap on average, the relaxation energies by 1.5% of their mean and the barriers by 5% of theirs. In narrower gaps those were 1.3%, 7% and 27%, the last mostly in a few cases. Cross-sections typically moved under twofold, but at worst by over 10⁵ (in Ge). By the later, fuller set of those repeats, about one in nine distances between the minima, and one in seven Huang–Rhys factors, moved by 10% or more. Searching 26 crossings in all coordinates changed their barriers by about 20% of their mean, and lowered 5 by over 0.1 eV. In a small cell, VASP's HSE06 repeated 172 sums of the two relaxation energies to 0.3% of their mean in the wider gaps, and to 0.5% in the narrower. In one more it ended in another electronic state, and was 55% higher. A barrier that rests on an extended curve is rough. Searching 47 defects again, with three times the random moves, found a state that was over 0.1 eV lower at 5 of their 154 stable charges (3%), all in oxides.", "definitions": "Q is the mass-weighted distance along the straight line from the higher charge's minimum (x = 0) to the lower's (x = 1). A charge's relaxation energy is its energy at the other's structure above its own minimum. Its phonon energy is from the cell's curvature along Q about that minimum, and its Huang–Rhys factor counts the phonons in its relaxation. A barrier on the curves is the least classical energy at which the two states meet, with the carrier at its band's edge. Tunnelling or a crossing off the line can make a real activation energy far lower, and a repulsive centre's field adds to it. Marcus's is (released − λ)²/4λ, for the mean relaxation energy λ, where the two are within twofold. A capture is inverted if it releases more than the final charge's relaxation energy. Light's energies are vertical ones, between the level and that band's edge. They're given where they lie in the gap and both charges keep the carrier on the defect, and don't show that it glows. A width is at half height, for a Gaussian. It takes one vibration along the line for all those in the cell, and so is narrower than they would give wherever soft and stiff ones both take part. A cross-section is for direct capture by many phonons alone, into one final structure, and is the coefficient over √(3kT/m), with the density-of-states mass. It leaves out capture through excited or hydrogen-like states, other vibrations, Auger capture and light, so a real one can be far larger. The carrier is taken to be in its band, though many oxides trap holes by themselves. A host's atom between the sites, with an empty site beside it, has sometimes just swung aside by about 1 Å, with its bonds whole. A small v is a vacancy.", "notes_with_values_in_HSE06_unless_they_name_another_method": ["Some of these results are doubtful; see the notes after them."], "band_gap_eV": {"HSE06": 8.11, "DD-r²SCAN": 10.15, "HISS": 9.45, "r²SCAN": 7.15}, "level_above_valence_band_eV": {"HSE06": 6.17, "DD-r²SCAN": 6.98, "HISS": 6.77, "r²SCAN": 5.37}, "distance_between_the_minima_u½Å": {"HSE06": 1.95, "DD-r²SCAN": 2.0, "HISS": 2.0, "r²SCAN": 1.93}, "longest_move_of_an_atom_Å": {"HSE06": 0.15, "DD-r²SCAN": 0.16, "HISS": 0.16, "r²SCAN": 0.15}, "part_of_each_relaxation_energy_from_ions_beyond_the_cell_eV": 0.39, "states": [{"charge": -1, "net_spin_μB": 1, "structure_in_HSE06": "One Rh lies on a 6-fold site of Al, with 6 O at 2.03 to 2.21 Å and 1 Al at 2.61 Å.", "relaxation_energy_eV": {"HSE06": 1.61, "DD-r²SCAN": 1.69, "HISS": 1.71, "r²SCAN": 1.52}, "phonon_energy_meV": {"HSE06": 55, "DD-r²SCAN": 55, "HISS": 56, "r²SCAN": 54}, "Huang_Rhys_factor": {"HSE06": 26.0, "DD-r²SCAN": 27.0, "HISS": 27.0, "r²SCAN": 25.0}}, {"charge": -2, "net_spin_μB": 2, "structure_in_HSE06": "One Rh lies on a 6-fold site of Al, with 6 O at 2.13 to 2.27 Å and 4 Al at 2.66 to 2.75 Å.", "relaxation_energy_eV": {"HSE06": 1.67, "DD-r²SCAN": 1.76, "HISS": 1.77, "r²SCAN": 1.59}, "phonon_energy_meV": {"HSE06": 51, "DD-r²SCAN": 51, "HISS": 51, "r²SCAN": 50}, "Huang_Rhys_factor": {"HSE06": 29.0, "DD-r²SCAN": 30.0, "HISS": 30.0, "r²SCAN": 28.0}}], "electron_capture": {"reaction": "Rh_Al(-1) + e⁻ → Rh_Al(-2)", "centre": "repulsive", "energy_released_eV": {"HSE06": 1.94, "DD-r²SCAN": 3.17, "HISS": 2.67, "r²SCAN": 1.78}, "barrier_on_the_curves_eV": {"HSE06": 0.01, "r²SCAN": 0.01}, "Marcus's_barrier_eV": {"HSE06": 0.01, "DD-r²SCAN": 0.3, "HISS": 0.13, "r²SCAN": 0.01}, "emitted_light_eV": {"HSE06": 0.28, "DD-r²SCAN": 1.41, "HISS": 0.91, "r²SCAN": 0.19}, "its_width_at_0_K_eV": {"DD-r²SCAN": 0.81}, "absorbed_light_that_frees_the_carrier_eV": {"HSE06": 3.55, "DD-r²SCAN": 4.86, "HISS": 4.38, "r²SCAN": 3.3}, "no_cross_section": "No usable electron–phonon coupling was obtained."}, "hole_capture": {"reaction": "Rh_Al(-2) + h⁺ → Rh_Al(-1)", "centre": "attractive", "energy_released_eV": {"HSE06": 6.17, "DD-r²SCAN": 6.98, "HISS": 6.77, "r²SCAN": 5.37}, "barrier_rests_on_an_extended_curve_in": "HSE06, DD-r²SCAN, HISS and r²SCAN", "barrier_on_the_curves_eV": {"HSE06": "over 2.5", "DD-r²SCAN": "over 2.5", "HISS": "over 2.5", "r²SCAN": "over 2.5"}, "Marcus's_barrier_eV": {"HSE06": "over 2.5", "DD-r²SCAN": "over 2.5", "HISS": "over 2.5", "r²SCAN": 2.33}, "emitted_light_eV": {"HSE06": 4.56, "DD-r²SCAN": 5.29, "HISS": 5.06, "r²SCAN": 3.85}, "its_width_at_0_K_eV": {"DD-r²SCAN": 0.73, "r²SCAN": 0.7}, "absorbed_light_that_frees_the_carrier_eV": {"HSE06": 7.84, "DD-r²SCAN": 8.74, "HISS": 8.54, "r²SCAN": 6.96}, "doubts_on_the_cross_section": "In HSE06 the capture releases over three times its relaxation energy, where one vibration gives far too little, and other routes usually take over. The coupling along the line is very weak, as it is where symmetry forbids it, so other vibrations, or a band just past the edge, may carry the capture. An attractive centre often captures much faster through its hydrogen-like states.", "direct_multiphonon_cross_section_at_300_K_cm²": {"HSE06": "under 1e-24", "DD-r²SCAN": "under 1e-24", "HISS": "under 1e-24", "r²SCAN": "under 1e-24"}, "in_HSE06": {"coupling_eV_per_u½Å": 0.0025, "coupling_taken_at": "Rh_Al(-1)", "Sommerfeld_factor_at_300_K": 31.0}}, "agreement_between_methods": {"the_level_lies": {"in the gap's upper half": "HSE06, DD-r²SCAN, HISS and r²SCAN"}, "the_lower_barrier_on_the_curves_is": {"the electron's": "HSE06, DD-r²SCAN, HISS and r²SCAN"}, "the_electron's_capture_is": {"inverted": "HSE06, DD-r²SCAN, HISS and r²SCAN"}, "the_hole's_capture_is": {"inverted": "HSE06, DD-r²SCAN, HISS and r²SCAN"}, "range_of_λ_among_the_hybrids_as_percent_of_its_mean": 6}, "atoms_in_HSE06": {"orbital_that_takes_the_carrier": "By Löwdin's projections at x = 0.5 and one k-point, which can make like atoms differ, it has 68% on Rh1 (mostly d), 7% on O2 (mostly p), 7% on O1 (mostly p), 7% on O3 (mostly p) and 7% on O4 (mostly p), and 0% on the half of the atoms that is furthest from the defect.", "bonds_and_near_distances_that_change_most_Å_from_-1_to_-2": ["O3–Rh1 2.065 → 2.265", "O4–Rh1 2.068 → 2.265", "O1–Rh1 2.031 → 2.130", "O2–Rh1 2.034 → 2.130", "Al2–O7 1.988 → 2.079", "O4–Al1 1.986 → 1.914"], "columns": "atom | place at x = 0, in Å from the defect's middle | move to x = 1, in Å | moments at x = 0 and 1, in μB | Bader charges likewise", "nearest_atoms": ["Rh1 | 0.00 0.00 0.00 | -0.01 -0.01 0.12 | 0.75 1.59 | 1.02 0.58", "O1 | 1.80 -0.13 0.93 | 0.14 -0.02 0.02 | 0.01 0.05 | -1.58 -1.66", "O2 | -0.80 1.63 0.93 | -0.07 0.13 0.02 | 0.01 0.05 | -1.59 -1.66", "O3 | 0.79 -1.31 -1.38 | 0.04 -0.05 -0.11 | 0.01 0.06 | -1.59 -1.67", "O4 | -1.55 -0.02 -1.37 | -0.06 -0.03 -0.12 | 0.01 0.06 | -1.59 -1.67", "O5 | -1.09 -1.60 0.95 | -0.02 -0.03 0.00 | 0.08 0.05 | -1.64 -1.66", "O6 | 0.75 1.43 -1.51 | 0.00 -0.03 0.02 | 0.09 0.06 | -1.64 -1.67", "Al1 | 0.01 0.03 -2.61 | -0.02 -0.03 0.07 | 0.00 0.01 | 2.59 2.59", "Al2 | 2.37 -1.37 -0.44 | -0.06 0.02 -0.01 | 0.00 0.01 | 2.59 2.59", "O7 | 3.87 -1.40 0.87 | 0.05 -0.04 0.00 | 0.00 0.00 | -1.72 -1.72"]}, "curves_in_HSE06": {"columns": "x | Q in u½Å | the cell's energy in eV above its own minimum, of Rh_Al(-1) | of Rh_Al(-2). Brackets mark a point that the curve leaves out, as one charge's electrons are changing their state there or before it, and a dash one that wasn't obtained.", "points": ["-1.27 | -2.47 | 2.619 | –", "-0.95 | -1.86 | 1.417 | –", "-0.64 | -1.25 | 0.616 | (3.361)", "-0.33 | -0.64 | 0.153 | 2.293", "0.00 | 0.00 | 0.000 | 1.272", "0.25 | 0.49 | 0.084 | 0.702", "0.50 | 0.97 | 0.324 | 0.306", "0.75 | 1.46 | 0.709 | 0.075", "1.00 | 1.95 | (1.216) | 0.000", "1.34 | 2.61 | (1.905) | 0.132", "1.73 | 3.37 | – | 0.588", "2.14 | 4.17 | – | 1.387", "2.58 | 5.03 | – | 2.585"]}, "host_crystal": {"primitive_cell_Å": ["-4.7596 0.0000 0.0000", "2.3798 -4.1219 0.0000", "-2.3798 1.3740 4.3321"], "supercell_matrix": [[-2, -3, -1], [0, 2, -1], [3, 0, -1]], "nearest_image_Å": 12.7, "means_over_directions_in_r²SCAN": {"optical_permittivity": 3.1, "static_permittivity": 10.1, "mean_longitudinal_optical_phonon_meV": 108}, "masses_of_one_band_and_valley_in_HSE06": {"electron": {"density_of_states": 0.38, "harmonic_mean": 0.38}, "hole": {"density_of_states": 2.1, "harmonic_mean": 0.9}}}, "notes_on_the_results": {"notes_with_values_in_HSE06_unless_they_name_another_method": ["In HSE06 and HISS the carrier changes its orbital on the defect between the minima. The curves keep to one orbital, so barriers beyond that change are less sure."]}, "run_times": ["HSE06 relaxation and search for lower electronic states in our DFT code, 3 runs (190 atoms): 19 to 40 s each on one H100.", "HSE06 in our DFT code: both charges' relaxations, the points of both curves, and the searches for lower electronic states (190 atoms): 199 s on one H100.", "HSE06 relaxation of the perfect supercell, and band edges in the primitive cell, in our DFT code (190 atoms): 22 s on one H200.", "HSE06 electron–phonon couplings with the band edges in our DFT code (190 atoms): 130 s on one H100.", "DD-r²SCAN in our DFT code: both charges' relaxations, the points of both curves, and the searches for lower electronic states (190 atoms): 269 s on one H100.", "DD-r²SCAN relaxation of the perfect supercell, and band edges in the primitive cell, in our DFT code (190 atoms): 14 s on one H200.", "HISS in our DFT code: both charges' relaxations, the points of both curves, and the searches for lower electronic states (190 atoms): 253 s on one H100.", "HISS relaxation of the perfect supercell, and band edges in the primitive cell, in our DFT code (190 atoms): 28 s on one H200.", "r²SCAN in our DFT code: both charges' relaxations, the points of both curves, and the searches for lower electronic states (190 atoms): 938 s on 32 vCPUs (Intel Xeon).", "r²SCAN relaxation of the perfect supercell, and band edges in the primitive cell, in our DFT code (190 atoms): 12 s on 32 vCPUs (AMD EPYC)."]}